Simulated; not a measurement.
{"formula": "NaFeS2", "space_group": "C2/m", "property": "altermagnetism and spin splitting", "method": {"name": "r²SCAN+rVV10", "program": "dft", "known_error": "Its classing of a given order agreed with a second analysis for all 137 antiferromagnets in our tests, so it is as sure as the calculated order and structure."}, "notes": ["The remaining notes are on the crystal's structure and ground state.", "Another structure of this formula, one from our own calculations in space group P-1, lies 21 meV per atom below the crystal.", "Without a U, the gap in r²SCAN+rVV10 of a compound with moments on an open d shell can be several times too narrow.", "r²SCAN+rVV10 can choose the wrong magnetic order, or give one to a crystal that really has none."], "values": {"is_altermagnet": false, "largest_spin_moment_within_a_sphere_μB": 3.18}, "structure": {"cell": {"a": 11.972, "b": 5.321, "c": 6.045, "beta": 114.41}, "sites": [["Na", "4i", 0.1891, 0, 0.7576], ["Fe", "4g", 0, 0.2511, 0], ["S", "4i", 0.1394, 0, 0.2662], ["S", "4i", 0.4131, 0, 0.1781]], "relaxed_in": "r²SCAN+rVV10", "starting_structure": "a calculated one from the Materials Project"}, "ground_state": {"method": "r²SCAN+rVV10", "program": "dft", "energy_above_hull_meV_per_atom": 45, "magnetic_order": "antiferromagnetic"}, "notes_on_the_results": {"notes": ["In the calculated order, spins are opposed in all of the Fe–Fe pairs at 2.65 Å and in all at 2.67 Å. The real crystal's pattern can be another.", "It isn't an altermagnet, since an inversion takes one spin's atoms to the other's, which makes the two spins' bands the same at every k-point. None of the orders that were searched is one.", "The remaining notes are on the crystal's structure and ground state.", "The crystal's relaxation began in space group I222 with 8 atoms in the primitive cell, and didn't keep that symmetry."]}}